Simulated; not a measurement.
{"formula": "Ba10Bi4O3", "space_group": "I4/mmm", "property": "Raman spectrum", "method": {"name": "harmonic modes at Γ, from force constants by displacements in r²SCAN+rVV10", "program": "The DFT code, with our own scripts for the modes and their symmetries", "known_error": "In our tests on 8 metals, half of 23 measured Raman lines were met within 2.1%, but three were 13 to 15% off."}, "notes": ["Only a few kinds of bond are examined in naming a mode's motion, so it may also stretch others.", "The lines' areas aren't calculated.", "The k-points can move a metal's low modes far: in our tests a denser mesh raised one by half in one metal, and made a large imaginary one real in another.", "The vibrations are calculated without spin–orbit coupling, which can shift them with such heavy atoms."], "caution": "Some of these results are doubtful; see the notes after them.", "structure": {"cell": {"a": 5.371, "c": 39.875}, "sites": [["Ba", "4c", 0, 0.5, 0], ["Ba", "4e", 0, 0, 0.0681], ["Ba", "4e", 0, 0, 0.2129], ["Ba", "8g", 0, 0.5, 0.137], ["Bi", "4e", 0, 0, 0.3016], ["Bi", "4e", 0, 0, 0.4321], ["O", "2a", 0, 0, 0], ["O", "4e", 0, 0, 0.1371]], "relaxed_in": "r²SCAN+rVV10", "starting_structure": "a calculated one from the Alexandria database"}, "values": {"lines_allowed_by_symmetry": 14, "strongest_line_cm-1": null, "strongest_line_percent_of_area": null, "strongest_line_efficiency_1e-9_per_cm_per_sr": null, "total_efficiency_1e-9_per_cm_per_sr": null, "lines": [{"frequency_cm-1": 24, "symmetry": "Eg", "kinetic_energy_and_motion": "Ba 54%, Bi 45%"}, {"frequency_cm-1": 48, "symmetry": "Eg", "kinetic_energy_and_motion": "Bi 68%, Ba 32%"}, {"frequency_cm-1": 50, "symmetry": "A1g", "kinetic_energy_and_motion": "Ba 52%, Bi 47%"}, {"frequency_cm-1": 61, "symmetry": "B1g", "kinetic_energy_and_motion": "Ba 100%"}, {"frequency_cm-1": 63, "symmetry": "Eg", "kinetic_energy_and_motion": "Ba 99%"}, {"frequency_cm-1": 67, "symmetry": "Eg", "kinetic_energy_and_motion": "Bi 54%, Ba 45%"}, {"frequency_cm-1": 71, "symmetry": "A1g", "kinetic_energy_and_motion": "Ba 75%, Bi 25%"}, {"frequency_cm-1": 72, "symmetry": "A1g", "kinetic_energy_and_motion": "Bi 84%, Ba 15%"}, {"frequency_cm-1": 75, "symmetry": "Eg", "kinetic_energy_and_motion": "Ba 69%, Bi 31%"}, {"frequency_cm-1": 86, "symmetry": "A1g", "kinetic_energy_and_motion": "Ba 58%, Bi 37%"}, {"frequency_cm-1": 105, "symmetry": "A1g", "kinetic_energy_and_motion": "Ba 89%"}, {"frequency_cm-1": 111, "symmetry": "Eg", "kinetic_energy_and_motion": "Ba 98%"}, {"frequency_cm-1": 181, "symmetry": "A1g", "kinetic_energy_and_motion": "O 89%; stretches Ba–O"}, {"frequency_cm-1": 204, "symmetry": "Eg", "kinetic_energy_and_motion": "O 96%; stretches Ba–O"}], "optical_modes_by_where_symmetry_allows_them": {"Raman": "6A1g + B1g + 7Eg", "infrared": "7A2u + 9Eu", "neither Raman nor infrared": "2B2u"}}, "ground_state": {"method": "r²SCAN+rVV10", "program": "dft", "energy_above_hull_meV_per_atom": 20, "magnetic_order": "none"}, "notes_on_the_results": {"notes": ["In r²SCAN+rVV10 the crystal has no gap, so any laser would be in resonance.", "A separate calculation of its harmonic spectrum, by frozen waves, found no imaginary mode at its own wavevectors."]}, "run_times": {"this_property": ["r²SCAN+rVV10 finite-difference Γ-point phonons with their ground state (17 atoms, 243 k-points): 51 min on 16 vCPUs (Intel Xeon)."]}}